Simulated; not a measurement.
{"formula": "NbC", "space_group": "Fm-3m", "property": "magnetic order and moments", "units": {"net spin moment": "μB per formula unit"}, "notes": ["The measured volume is a single paper's, mostly at room temperature, and other papers' can differ from it by 1 or 2%.", "A ground state's magnetic order is among collinear orders.", "A ground state's net spin moment is of the spins alone.", "A hybrid's magnetic order is among a few collinear orders from r²SCAN's search.", "The starting structure is a measured one from the Crystallography Open Database, with 2 atoms in the primitive cell.", "A method without structure_from relaxed the crystal itself. Its time sums all of its runs on this crystal, with any search of magnetic orders. A method with structure_from starts from that ground state, whose runs its time leaves out, and so does one with relaxed_again_from, which then relaxes the crystal by its own method. Runs on elements and free atoms, which many crystals share, are mostly left out too. Machines differ, so like runs' times can differ severalfold. K-points are counted before symmetry."], "calculated": {"the local density approximation": [{"method": "LDA", "program": "our DFT code", "values": {"magnetic order": "none", "net spin moment": 0.0}, "volume_above_measured_percent": -2.8, "vCPU_hours": 0.046, "longest_run": "Our DFT code, LDA relaxation (2 atoms, 16×16×16 k-mesh, 4 steps): 11 s on 4 vCPUs (Intel Xeon)"}], "GGAs": [{"method": "AM05", "program": "VASP 6.6.1", "values": {"magnetic order": "none", "net spin moment": 0.0}, "volume_above_measured_percent": -1.7}, {"method": "BLYP", "program": "our DFT code", "values": {"magnetic order": "none", "net spin moment": 0.0}, "volume_above_measured_percent": 4.7, "vCPU_hours": 0.034, "longest_run": "Our DFT code, BLYP relaxation (2 atoms, 16×16×16 k-mesh, 5 steps): 13 s on 4 vCPUs (Intel Xeon)"}, {"method": "PBE", "program": "VASP 6.6.1", "values": {"magnetic order": "none", "net spin moment": 0.0}, "volume_above_measured_percent": 1.1}, {"method": "PBE", "program": "our DFT code", "values": {"magnetic order": "none", "net spin moment": 0.0}, "volume_above_measured_percent": 1.1, "vCPU_hours": 0.041, "longest_run": "Our DFT code, PBE relaxation (2 atoms, 21×21×21 k-mesh, 4 steps): 12 s on 4 vCPUs (Intel Xeon)"}, {"method": "PBEsol", "program": "our DFT code", "values": {"magnetic order": "none", "net spin moment": 0.0}, "volume_above_measured_percent": -1.3, "vCPU_hours": 0.042, "longest_run": "Our DFT code, PBEsol relaxation (2 atoms, 21×21×21 k-mesh, 4 steps): 11 s on 4 vCPUs (Intel Xeon)"}, {"method": "PBEsol", "program": "VASP 6.6.1", "values": {"magnetic order": "none", "net spin moment": 0.0}, "volume_above_measured_percent": -1.2}, {"method": "revPBE", "program": "our DFT code", "values": {"magnetic order": "none", "net spin moment": 0.0}, "volume_above_measured_percent": 2.0, "vCPU_hours": 0.032, "longest_run": "Our DFT code, revPBE relaxation (2 atoms, 16×16×16 k-mesh, 4 steps): 8 s on 4 vCPUs (Intel Xeon)"}, {"method": "RPBE", "program": "our DFT code", "values": {"magnetic order": "none", "net spin moment": 0.0}, "volume_above_measured_percent": 2.4, "vCPU_hours": 0.036, "longest_run": "Our DFT code, RPBE relaxation (2 atoms, 16×16×16 k-mesh, 4 steps): 11 s on 4 vCPUs (Intel Xeon)"}], "GGAs with dispersion forces": [{"method": "BEEF-vdW", "program": "VASP 6.6.1", "values": {"magnetic order": "none", "net spin moment": 0.0}, "volume_above_measured_percent": 1.2}, {"method": "optB86b-vdW", "program": "VASP 6.6.1", "values": {"magnetic order": "none", "net spin moment": 0.0}, "volume_above_measured_percent": 0.3}, {"method": "optB88-vdW", "program": "VASP 6.6.1", "values": {"magnetic order": "none", "net spin moment": 0.0}, "volume_above_measured_percent": 1.5}, {"method": "PBE+D3", "program": "our DFT code", "values": {"magnetic order": "none", "net spin moment": 0.0}, "volume_above_measured_percent": -1.3, "vCPU_hours": 0.037, "longest_run": "Our DFT code, PBE+D3 relaxation (2 atoms, 16×16×16 k-mesh, 5 steps): 11 s on 4 vCPUs (Intel Xeon)"}, {"method": "rev-vdW-DF2", "program": "VASP 6.6.1", "values": {"magnetic order": "none", "net spin moment": 0.0}, "volume_above_measured_percent": 0.3}, {"method": "revPBE+D3", "program": "our DFT code", "values": {"magnetic order": "none", "net spin moment": 0.0}, "volume_above_measured_percent": -2.6, "vCPU_hours": 0.032, "longest_run": "Our DFT code, revPBE+D3 relaxation (2 atoms, 16×16×16 k-mesh, 5 steps): 9 s on 4 vCPUs (Intel Xeon)"}, {"method": "rVV10", "program": "VASP 6.6.1", "values": {"magnetic order": "none", "net spin moment": 0.0}, "volume_above_measured_percent": 3.3}, {"method": "vdW-DF-cx", "program": "VASP 6.6.1", "values": {"magnetic order": "none", "net spin moment": 0.0}, "volume_above_measured_percent": -0.5}, {"method": "vdW-DF2", "program": "VASP 6.6.1", "values": {"magnetic order": "none", "net spin moment": 0.0}, "volume_above_measured_percent": 6.9}, {"method": "vdW-DF3-opt2", "program": "VASP 6.6.1", "values": {"magnetic order": "none", "net spin moment": 0.0}, "volume_above_measured_percent": 0.1}], "meta-GGAs": [{"method": "LAK", "program": "VASP 6.6.1", "values": {"magnetic order": "none", "net spin moment": 0.0}, "volume_above_measured_percent": 2.8}, {"method": "MS2", "program": "VASP 6.6.1", "values": {"magnetic order": "none", "net spin moment": 0.0}, "volume_above_measured_percent": -0.2}, {"method": "OFR2", "program": "VASP 6.6.1", "values": {"magnetic order": "none", "net spin moment": 0.0}, "volume_above_measured_percent": 0.5}, {"method": "revTPSS", "program": "VASP 6.6.1", "values": {"magnetic order": "none", "net spin moment": 0.0}, "volume_above_measured_percent": -0.1}, {"method": "r²SCAN", "program": "our DFT code", "values": {"magnetic order": "none", "net spin moment": 0.0}, "volume_above_measured_percent": 0.9, "vCPU_hours": 0.029, "longest_run": "Our DFT code, r²SCAN relaxation (2 atoms, 16×16×16 k-mesh, 5 steps): 12 s on 4 vCPUs (Intel Xeon Platinum 8259CL)"}, {"method": "r²SCAN", "program": "VASP 6.6.1", "values": {"magnetic order": "none", "net spin moment": 0.0}, "volume_above_measured_percent": 0.9}, {"method": "r²SCAN", "program": "ABINIT 10.8.3", "values": {"magnetic order": "none", "net spin moment": 0.0}, "volume_above_measured_percent": 0.8}, {"method": "r²SCAN+D3", "program": "our DFT code", "values": {"magnetic order": "none", "net spin moment": 0.0}, "volume_above_measured_percent": -0.2, "vCPU_hours": 0.067, "longest_run": "Our DFT code, r²SCAN+D3 relaxation (2 atoms, 21×21×21 k-mesh, 3 steps): 16 s on 4 vCPUs (Intel Xeon)"}, {"method": "r²SCAN+D4", "program": "our DFT code", "values": {"magnetic order": "none", "net spin moment": 0.0}, "volume_above_measured_percent": 0.3, "vCPU_hours": 0.048, "longest_run": "Our DFT code, r²SCAN+D4 relaxation (2 atoms, 16×16×16 k-mesh, 5 steps): 18 s on 4 vCPUs (Intel Xeon)"}, {"method": "r²SCAN+rVV10", "program": "our DFT code", "values": {"magnetic order": "none", "net spin moment": 0.0}, "volume_above_measured_percent": 0.4, "vCPU_hours": 0.073, "longest_run": "Our DFT code, r²SCAN+rVV10 relaxation (2 atoms, 16×16×16 k-mesh, 5 steps): 23 s on 4 vCPUs (Intel Xeon)"}, {"method": "r²SCAN-L", "program": "VASP 6.6.1", "values": {"magnetic order": "none", "net spin moment": 0.0}, "volume_above_measured_percent": 1.1}, {"method": "SCAN", "program": "VASP 6.6.1", "values": {"magnetic order": "none", "net spin moment": 0.0}, "volume_above_measured_percent": 0.3}], "hybrid functionals": [{"method": "B3LYP", "program": "our DFT code", "values": {"magnetic order": "none", "net spin moment": 0.0}, "volume_above_measured_percent": 2.1, "vCPU_hours": 9.6, "longest_run": "Our DFT code, B3LYP single point (2 atoms, 17×17×17 k-mesh, spin-polarised): 6.5 min on 16 vCPUs (Intel Xeon)"}, {"method": "HSE06", "program": "our DFT code", "values": {"magnetic order": "none", "net spin moment": 0.0}, "volume_above_measured_percent": -1.1, "vCPU_hours": 1.8, "longest_run": "Our DFT code, HSE06 relaxation (2 atoms, 12×12×12 k-mesh, 5 steps): 4.4 min on 16 vCPUs (Intel Xeon)"}, {"method": "HSE06", "program": "VASP 6.6.1", "values": {"magnetic order": "none", "net spin moment": 0.0}, "volume_above_measured_percent": -1.1}, {"method": "HSE06+D3", "program": "our DFT code", "values": {"magnetic order": "none", "net spin moment": 0.0}, "volume_above_measured_percent": -3.9, "vCPU_hours": 1.3, "longest_run": "Our DFT code, HSE06+D3 relaxation (2 atoms, 2,000 k-points, 5 steps): 1.8 min on 16 vCPUs (AMD EPYC)"}, {"method": "HSEsol", "program": "our DFT code", "values": {"magnetic order": "none", "net spin moment": 0.0}, "volume_above_measured_percent": -2.5, "vCPU_hours": 0.67, "longest_run": "Our DFT code, HSEsol relaxation (2 atoms, 12×12×12 k-mesh, 5 steps): 65 s on 16 vCPUs (Intel Xeon)"}, {"method": "PBE0", "program": "our DFT code", "values": {"magnetic order": "none", "net spin moment": 0.0}, "volume_above_measured_percent": -1.1, "vCPU_hours": 0.87, "longest_run": "Our DFT code, PBE0 relaxation (2 atoms, 12×12×12 k-mesh, 5 steps): 77 s on 16 vCPUs (Intel Xeon)"}, {"method": "r²SCAN0", "program": "our DFT code", "values": {"magnetic order": "none", "net spin moment": 0.0}, "volume_above_measured_percent": -1.0, "vCPU_hours": 18, "longest_run": "Our DFT code, r²SCAN0 single point, with its SCF unconverged (2 atoms, 17×17×17 k-mesh, spin-polarised): 18 min on 16 vCPUs (Intel Xeon)", "notes_on_the_results": {"notes": ["Our DFT code warns that on 2,744 and on 4,913 points the held run is probably on a saddle, so a held moment may lie lower there than is given."]}}, {"method": "r²SCANh", "program": "our DFT code", "values": {"magnetic order": "none", "net spin moment": 0.0}, "volume_above_measured_percent": 0.1, "vCPU_hours": 0.98, "longest_run": "Our DFT code, r²SCANh relaxation (2 atoms, 12×12×12 k-mesh, 4 steps): 1.8 min on 16 vCPUs (Intel Xeon)"}]}}